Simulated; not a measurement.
{"formula": "Zr4NbZn5", "space_group": "P4/mmm", "property": "electric field gradients and quadrupole couplings", "method": {"name": "r²SCAN", "program": "dft", "known_error": "In our tests on 74 crystals, none a known magnet or with a U, 83 quadrupole couplings lay typically 10% from the measured ones, but small ones can be far off, and in four salts with nearly degenerate d orbitals Fe's Mössbauer splittings were mostly 1.6 to 3 times too large."}, "notes": ["The gradients are for atoms at rest. Vzz is the tensor's principal value of largest size. A coupling is the size of eQVzz/h, for the isotope's tabulated quadrupole moment Q (Stone, IAEA, INDC(NDS)-0833, 2021). A site's number counts its element's sites in the structure's order.", "The gradients are those of the magnetic state, whose order, uneven filling of the orbitals or slight distortion can give a site a gradient or an asymmetry that the structure's symmetry forbids. Where it makes a site's atoms differ, the largest is given. An NQR line leaves out the hyperfine field of that order, which would split it."], "caution": "Some of these results are doubtful; see the notes after them.", "structure": {"cell": {"a": 3.362, "c": 15.823}, "sites": [["Zr", "2g", 0, 0, 0.1904], ["Zr", "2g", 0, 0, 0.3964], ["Nb", "1a", 0, 0, 0], ["Zn", "1d", 0.5, 0.5, 0.5], ["Zn", "2h", 0.5, 0.5, 0.0893], ["Zn", "2h", 0.5, 0.5, 0.293]], "relaxed_in": "r²SCAN", "starting_structure": "a calculated one from the Alexandria database"}, "values": {"sites": {"Zr1": {"Vzz_1e21_V_per_m2": -1.09, "asymmetry": 0.0, "isotope": "91Zr", "quadrupole_coupling_size_MHz": 4.65, "highest_NQR_line_MHz": 1.4}, "Zr2": {"Vzz_1e21_V_per_m2": null}, "Nb": {"Vzz_1e21_V_per_m2": 0.46, "asymmetry": 0.0, "Vzz_axis": "along c (towards a neighbouring Zr)", "isotope": "93Nb", "quadrupole_coupling_size_MHz": 3.58, "highest_NQR_line_MHz": 0.596}, "Zn1": {"Vzz_1e21_V_per_m2": -0.21, "asymmetry": 0.0, "isotope": "67Zn", "quadrupole_coupling_size_MHz": 0.634, "highest_NQR_line_MHz": 0.19}, "Zn2": {"Vzz_1e21_V_per_m2": 0.19, "asymmetry": 0.0, "isotope": "67Zn", "quadrupole_coupling_size_MHz": 0.558, "highest_NQR_line_MHz": 0.167}, "Zn3": {"Vzz_1e21_V_per_m2": 0.0}}}, "ground_state": {"method": "r²SCAN", "program": "dft", "energy_above_hull_meV_per_atom": 70, "magnetic_order": "antiferromagnetic"}, "notes_on_the_results": {"notes": ["In 10²¹ V/m², Vzz comes out as +0.21 (asymmetry 0.00) at Zr2. That isn't given as a value, since it changes much with the k-points.", "By Löwdin's projections, Nb's d orbitals hold 4.81 electrons, and dxy + dx²−y² − (dxz + dyz)/2 − dz² is −0.20, with z along the axis of Vzz. These counts move charge from anions to cations, so they compare only between sites with like neighbours, and to about 0.03 electron. A positive imbalance makes Vzz more positive, but uneven p orbitals, which aren't counted, often outweigh it.", "At Zn3, Vzz is under 0.005 in size, and is counted as zero.", "At Zr1, Zn1 and Zn2, a coarser mesh of k-points may change the gradient by up to a quarter, or by 0.04 × 10²¹ V/m² where it is small.", "The remaining notes are on the crystal's structure and ground state.", "Only some starts reach its moments, and DFT often gives such a metal moments that the real one lacks, so this one's may not be real."]}, "run_times": {"this_property": ["r²SCAN single point with electric field gradients, 2 runs (40 atoms, spin-polarised): 58 s (81 k-points) and 2.1 min (169 k-points) on 16 vCPUs (AMD EPYC).", "r²SCAN single point (40 atoms, 256 k-points, spin-polarised): 3.7 min on 16 vCPUs (AMD EPYC).", "Together these used 1.8 vCPU-hours."]}}